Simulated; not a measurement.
{"material": "Pnnm NiSb₂(010) on I4/mcm Ta₂Si(101)", "family": "joints between two conductors", "design": {"substrate": "Ta2Si", "film": "NiSb2", "fit": 1}, "method": "One abrupt interface between two stoichiometric slabs in vacuum, at 0 K, with the film strained to the substrate. Indices are on the axes of each space group's standard setting. Each crystal was relaxed beforehand in r²SCAN+rVV10 in VASP. The learned potential PET-MAD ranked its faces and endings, and with D3 chose the arrangement, and but for magnetic metals and some other magnets set the film's thinning and inner displacements and each slab's far face, which DFT holds as they are. r²SCAN+rVV10 in our DFT code (PAW, 480 eV, dipole correction) relaxed up to 6 Å on each side of the interface, and the same atoms of each slab alone, for up to three pairs of endings. The values are those of the pair with the highest work of separation less the cost of its two cuts, which is the potential's less what the bare slabs gain in DFT.", "check_against_measurements": {"summary": "The works were compared with published values for 30 pairs. The 6 pairs of solid elements, whose values rest on estimated surface energies, were 0.27 J/m² off (root mean square), but the 24 of a metal on a carbide, nitride or boride, mostly measured as liquid drops and then raised by 28% (the median by which the solid metals' calculated surface energies exceed their liquids' measured surface tensions), were 1.3 J/m² too high on average, and their differences hardly beat predicting none (1.15 against 1.26 J/m²). The work functions of 41 faces, nearly all of elements, were 0.31 eV off, and 0.11 eV too low on average. Works between other compounds, and the distance, are unchecked. About a fifth of the library was added after this comparison: most of its magnets, ordered alloys and semimetals, every crystal of over 24 atoms, and those with Pr, Nd or a noble gas.", "properties": {"work of separation": {"bar": "missed, with an error in a change of 1.18 J/m², against a bar of 0.45 and 1.44 for predicting no change", "least_change_taken_as_resolved": "1.45 J/m²"}, "contact potential": {"bar": "missed, with an error in a change of 0.41 eV, against a bar of 0.30 and 0.82 for predicting no change", "least_change_taken_as_resolved": "0.45 eV"}}}, "warnings": ["Nothing tests how far the two crystals would react in time, or whether this interface could be grown. Other faces, endings or oxygen contents can give very different values."], "caution": "Some of these results are doubtful; see the notes after them.", "substrate": {"formula": "Ta2Si", "space_group": "I4/mcm", "lattice_lengths_A": [6.152, 6.152, 5.042], "face": "(101)", "cells_in_the_ending": 1, "outer_planes_before_relaxing": "Ta, Si at 0.3 Å, Ta at 0.7 Å, Ta at 1.9 Å", "on_the_relaxed_bare_face": "each element's outermost atom lies at a depth of 0.0 Å for Si and 0.1 Å for Ta", "bare_work_function_eV": 4.08}, "film": {"formula": "NiSb2", "space_group": "Pnnm", "lattice_lengths_A": [5.172, 6.294, 3.848], "face": "(010)", "cells_in_the_ending": 1, "outer_planes_before_relaxing": "Sb, Ni at 0.9 Å, Sb at 1.8 Å", "on_the_relaxed_bare_face": "each element's outermost atom lies at a depth of 0.0 Å for Sb and 1.1 Å for Ni", "note": "The lattice lengths are the unstrained crystal's, and the bare levels the strained film's.", "bare_work_function_eV": 4.72}, "fit": "5 cells of NiSb₂(010) on 4 of Ta₂Si(101), with [100] along [1-1-1], in 97.9 Å² and 132 atoms; the film is strained by +1.2% and −2.8% in the plane and +1.0% along its normal", "values": {"work_of_separation_J_per_m2": 2.34, "shortest_distance_across_A": 2.37, "contact_potential_eV": 0.64}, "standard_errors": {}, "definitions": {"work_of_separation_J_per_m2": "The energy to part the interface into two relaxed slabs, with the film still strained.", "shortest_distance_across_A": "The shortest distance between an atom of the substrate and one of the film.", "contact_potential_eV": "The film's work function less the substrate's, on the bare faces that join."}, "search": ["the learned potential PET-MAD, with D3's dispersion, relaxed 32 placings, and has a work of separation of 2.48 J/m² for this one", "Ta₂Si ends, before relaxing and in one cell of its face, in Ta, Si at 0.3 Å, Ta at 0.7 Å, Ta at 1.9 Å", "NiSb₂ ends, before relaxing and in one cell of its face, in Sb, Ni at 0.9 Å, Sb at 1.8 Å"], "other_endings": [], "bonding": "shortest distance across 2.37 Å (Ni–Si, the film's atom first); contacts within 1.17 times their covalent radii and 0.7 Å of both atoms' shortest: Ni–Si 2.0 per nm² at 2.37–2.56 Å, Sb–Si 4.1 per nm² at 2.57–2.85 Å, Sb–Ta 20.4 per nm² at 2.73–3.51 Å, Ni–Ta 4.1 per nm² at 2.75–3.05 Å", "structure": {"cell_A": [[5.028, 0.0, 0.0], [0.028, 19.467, 0.0], [0.0, 0.0, 38.4]], "symbols": "Ta Si Ta Ta Si Ta Ta Si Ta Ta Si Ta Ta Si Ta Ta Si Ta Ta Si Ta Ta Si Ta Ta Si Ta Ta Si Ta Ta Si Ta Ta Si Ta Ta Si Ta Ta Si Ta Ta Si Ta Ta Si Ta Ta Si Ta Ta Si Ta Ta Si Ta Ta Si Ta Ta Si Ta Ta Si Ta Ta Si Ta Ta Si Ta Sb Ni Sb Sb Ni Sb Sb Ni Sb Sb Ni Sb Sb Ni Sb Sb Ni Sb Sb Ni Sb Sb Ni Sb Sb Ni Sb Sb Ni Sb Sb Ni Sb Sb Ni Sb Sb Ni Sb Sb Ni Sb Sb Ni Sb Sb Ni Sb Sb Ni Sb Sb Ni Sb Sb Ni Sb Sb Ni Sb", "substrate_atoms": 72, "positions_from_the_learned_potential_A": [[4.24, 4.57, 7.75], [0.52, 0.44, 7.67], [1.89, 2.67, 8.31], [4.34, 2.1, 9.46], [0.67, 4.37, 9.83], [1.89, 0.18, 10.14], [1.89, 2.68, 11.39], [4.41, 3.39, 11.74], [4.47, 0.78, 12.11], [1.85, 0.16, 13.36], [3.14, 2.44, 13.69], [0.63, 3.13, 14.04], [4.39, 0.79, 15.24], [1.91, 1.48, 15.66], [3.23, 3.74, 15.98], [0.62, 3.17, 17.24], [0.61, 0.48, 17.38], [3.19, 1.08, 17.99], [0.48, 9.44, 7.75], [1.79, 5.3, 7.67], [3.16, 7.54, 8.31], [0.57, 6.97, 9.46], [1.93, 9.23, 9.83], [3.15, 5.05, 10.14], [3.16, 7.54, 11.39], [0.65, 8.26, 11.74], [0.7, 5.65, 12.11], [3.12, 5.03, 13.31], [4.44, 7.3, 13.65], [1.93, 8.01, 14.0], [0.67, 5.64, 15.26], [3.18, 6.33, 15.52], [4.5, 8.63, 15.88], [1.91, 8.0, 17.01], [2.06, 5.45, 17.57], [4.54, 6.37, 17.71], [1.74, 14.3, 7.75], [3.05, 10.17, 7.67], [4.42, 12.4, 8.31], [1.84, 11.83, 9.46], [3.19, 14.1, 9.83], [4.42, 9.91, 10.14], [4.42, 12.41, 11.39], [1.91, 13.13, 11.74], [1.97, 10.52, 12.11], [4.4, 9.92, 13.31], [0.67, 12.18, 13.7], [3.19, 12.9, 14.06], [1.96, 10.51, 15.25], [4.44, 11.22, 15.63], [0.81, 13.43, 16.02], [3.28, 12.78, 17.39], [3.3, 10.14, 17.73], [0.79, 10.75, 17.72], [3.0, 19.17, 7.75], [4.31, 15.04, 7.67], [0.66, 17.27, 8.31], [3.1, 16.7, 9.46], [4.46, 18.97, 9.83], [0.65, 14.78, 10.14], [0.66, 17.28, 11.39], [3.18, 17.99, 11.74], [3.23, 15.38, 12.11], [0.63, 14.77, 13.37], [1.94, 17.01, 13.72], [4.45, 17.72, 14.07], [3.23, 15.36, 15.36], [0.71, 16.05, 15.7], [2.02, 18.31, 15.97], [4.43, 17.68, 17.31], [4.55, 15.08, 17.68], [2.07, 15.54, 17.97], [2.9, 18.53, 30.73], [1.74, 1.01, 29.6], [0.24, 18.53, 29.05], [2.9, 1.02, 27.46], [4.32, 18.54, 26.6], [0.66, 1.01, 25.7], [3.23, 18.48, 24.3], [1.78, 0.98, 23.48], [0.44, 18.5, 22.45], [3.08, 1.0, 21.37], [4.5, 18.8, 20.05], [0.8, 1.55, 19.7], [2.88, 2.96, 30.73], [1.75, 4.9, 29.6], [0.22, 2.96, 29.05], [2.91, 4.91, 27.46], [4.29, 2.96, 26.6], [0.66, 4.91, 25.7], [3.13, 2.96, 24.41], [1.77, 4.94, 23.51], [0.38, 2.96, 22.74], [2.83, 4.97, 21.27], [4.17, 3.02, 20.57], [0.53, 4.79, 19.7], [2.89, 6.85, 30.73], [1.75, 8.8, 29.6], [0.22, 6.85, 29.05], [2.91, 8.8, 27.46], [4.3, 6.86, 26.6], [0.67, 8.8, 25.7], [3.16, 6.89, 24.38], [1.78, 8.84, 23.44], [0.37, 6.9, 22.65], [2.88, 8.78, 21.17], [4.24, 6.81, 20.42], [0.65, 8.55, 19.44], [2.89, 10.74, 30.73], [1.76, 12.69, 29.6], [0.23, 10.75, 29.05], [2.92, 12.7, 27.46], [4.3, 10.75, 26.6], [0.67, 12.69, 25.7], [3.21, 10.77, 24.28], [1.8, 12.69, 23.35], [0.39, 10.79, 22.4], [3.07, 12.58, 21.12], [4.27, 10.64, 19.97], [0.97, 13.09, 19.11], [2.9, 14.64, 30.73], [1.76, 16.58, 29.6], [0.23, 14.64, 29.05], [2.92, 16.59, 27.46], [4.31, 14.64, 26.6], [0.68, 16.59, 25.7], [3.22, 14.63, 24.25], [1.84, 16.56, 23.3], [0.4, 14.64, 22.36], [3.21, 16.53, 21.01], [4.2, 14.55, 19.93], [1.91, 18.09, 18.97]], "relaxed_positions_A": [[4.24, 4.57, 7.75], [0.52, 0.44, 7.67], [1.89, 2.67, 8.31], [4.34, 2.1, 9.46], [0.67, 4.37, 9.83], [1.89, 0.18, 10.14], [1.89, 2.68, 11.39], [4.41, 3.39, 11.74], [4.47, 0.78, 12.11], [1.89, 0.16, 13.38], [3.15, 2.44, 13.7], [0.65, 3.12, 14.03], [4.37, 0.79, 15.27], [1.89, 1.48, 15.66], [3.2, 3.72, 16.02], [0.62, 3.13, 17.26], [0.58, 0.46, 17.41], [3.16, 1.11, 17.96], [0.48, 9.44, 7.75], [1.79, 5.3, 7.67], [3.16, 7.54, 8.31], [0.57, 6.97, 9.46], [1.93, 9.23, 9.83], [3.15, 5.05, 10.14], [3.16, 7.54, 11.39], [0.65, 8.26, 11.74], [0.7, 5.65, 12.11], [3.16, 5.03, 13.35], [4.45, 7.3, 13.68], [1.94, 8.0, 14.0], [0.66, 5.64, 15.32], [3.16, 6.32, 15.58], [4.47, 8.62, 15.92], [1.9, 7.99, 17.08], [2.03, 5.43, 17.61], [4.52, 6.36, 17.77], [1.74, 14.3, 7.75], [3.05, 10.17, 7.67], [4.42, 12.4, 8.31], [1.84, 11.83, 9.46], [3.19, 14.1, 9.83], [4.42, 9.91, 10.14], [4.42, 12.41, 11.39], [1.91, 13.13, 11.74], [1.97, 10.52, 12.11], [4.43, 9.92, 13.35], [0.67, 12.17, 13.72], [3.19, 12.88, 14.05], [1.92, 10.52, 15.3], [4.4, 11.21, 15.66], [0.75, 13.44, 16.02], [3.23, 12.78, 17.38], [3.26, 10.15, 17.78], [0.75, 10.79, 17.78], [3.0, 19.17, 7.75], [4.31, 15.04, 7.67], [0.66, 17.27, 8.31], [3.1, 16.7, 9.46], [4.46, 18.97, 9.83], [0.65, 14.78, 10.14], [0.66, 17.28, 11.39], [3.18, 17.99, 11.74], [3.23, 15.38, 12.11], [0.66, 14.77, 13.4], [1.95, 17.01, 13.72], [4.47, 17.7, 14.05], [3.21, 15.37, 15.41], [0.69, 16.05, 15.73], [2.0, 18.31, 15.98], [4.43, 17.66, 17.32], [4.52, 15.07, 17.76], [2.03, 15.56, 18.01], [2.85, 18.51, 30.82], [1.69, 0.99, 29.69], [0.18, 18.51, 29.14], [2.85, 1.0, 27.55], [4.26, 18.51, 26.68], [0.6, 0.99, 25.79], [3.2, 18.46, 24.38], [1.74, 0.95, 23.59], [0.39, 18.49, 22.51], [3.03, 0.98, 21.47], [4.4, 18.78, 20.11], [0.76, 1.55, 19.74], [2.83, 2.93, 30.82], [1.69, 4.88, 29.69], [0.16, 2.94, 29.14], [2.85, 4.89, 27.55], [4.24, 2.94, 26.68], [0.61, 4.89, 25.79], [3.11, 2.93, 24.49], [1.74, 4.92, 23.61], [0.36, 2.93, 22.83], [2.79, 4.96, 21.36], [4.14, 3.01, 20.7], [0.48, 4.77, 19.75], [2.83, 6.83, 30.82], [1.7, 8.77, 29.69], [0.17, 6.83, 29.14], [2.86, 8.78, 27.55], [4.25, 6.83, 26.68], [0.61, 8.78, 25.79], [3.13, 6.87, 24.46], [1.75, 8.81, 23.53], [0.34, 6.87, 22.72], [2.83, 8.8, 21.23], [4.17, 6.82, 20.47], [0.57, 8.56, 19.48], [2.84, 10.72, 30.82], [1.7, 12.67, 29.69], [0.17, 10.72, 29.14], [2.87, 12.68, 27.55], [4.25, 10.73, 26.68], [0.62, 12.67, 25.79], [3.19, 10.73, 24.37], [1.78, 12.66, 23.46], [0.37, 10.76, 22.51], [3.04, 12.57, 21.24], [4.28, 10.65, 20.07], [1.0, 13.12, 19.18], [2.84, 14.61, 30.82], [1.71, 16.56, 29.69], [0.18, 14.62, 29.14], [2.87, 16.57, 27.55], [4.26, 14.62, 26.68], [0.63, 16.57, 25.79], [3.19, 14.61, 24.34], [1.8, 16.54, 23.4], [0.38, 14.61, 22.45], [3.09, 16.46, 21.1], [4.21, 14.53, 20.05], [1.99, 18.11, 18.98]], "largest_force_eV_per_A": 0.071}, "notes_on_the_results": {"warnings": ["The joined cell has rearranged, moving an atom of Sb in NiSb₂ by 2.1 Å, and another search could end elsewhere."]}, "run_times": ["structure search with the learned potential PET-MAD and D3 (132 atoms): 218 s on 16 vCPUs (Intel Xeon).", "r²SCAN+rVV10 relaxation of a slab in our DFT code, 3 runs (60 to 132 atoms): 132 to 678 s each on 16 vCPUs (AMD EPYC, Intel Xeon).", "r²SCAN+rVV10 single point of a slab in our DFT code, 3 runs (60 to 132 atoms): 85 to 293 s each on 16 vCPUs (Intel Xeon)."]}